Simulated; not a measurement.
{"material": "amorphous Sc₀.₆Ga₀.₄O₁.₅ on GaN", "family": "amorphous insulators on GaN and silicon carbide", "design": {"channel": "GaN", "host": "Sc", "guest": "Ga", "share": 0.4, "nitrogen": 0}, "what": "one periodic stack of amorphous Sc₀.₆Ga₀.₄O₁.₅ and GaN(0001), with two interfaces", "formula": "Ga139Sc29H18N120O81", "method": "Quenched from the melt with the learned potential PET-MAD, and partly relaxed in r²SCAN with the channel's inner planes held. The barriers use this stack's line-up, HSE06 edges for the channel, and dielectric-dependent PBE0 edges for the vibrating glass. The channel is two mirrored halves, whose backs are capped with hydrogen and face each other across a gap.", "check_against_measurements": {"summary": "Barriers for holes were compared with 18 photoemission values from three groups, mostly of simple oxides on GaN. A change of insulator within one group's values was 0.63 eV off, against 1.03 eV for predicting no change, but among the metal oxides alone it was hardly better than predicting no change. Barriers for electrons failed the same check (1.6 eV off, no better than no change), and oxynitrides, the interface's own dipole and the other properties are unchecked.", "properties": {"barrier for holes": {"bar": "missed, with an error in a change of 0.63 eV, where 0.5 was allowed and predicting no change gives 1.03", "least_change_taken_as_resolved": "0.65 eV"}}, "failed": {"barrier for electrons": "an error in a change of 1.63 eV, against a bar of 0.50 and 1.60 for predicting no change"}}, "known_limit": "Against 12 measured cases on GaN and SiC, ten of this method's conduction edges were within about 0.8 eV, as often high as low. MgO's was about 3 eV too low, and that of an oxide of Al and Ti 1.5 eV too high. So a change in the barrier for electrons between insulators was no better than predicting none.", "caveats": ["By our own rule, a cell is partly crystallised if its cations' strongest Bragg peak is over half a perfect crystal's. Glassy ones have 0.15 to 0.4 of it, and some lie between.", "The hybrid's gaps of these glasses can miss those of real films by about 2 eV either way. Silica's is 9.9 eV against a measured 8.9 (Afanas'ev and Stesmans, 2000), and MgO's barriers on GaN are 2.3 eV for holes and 0.1 for electrons, against a measured 1.2 and 2.8 (Supardan and colleagues, 2019)."], "quench_ps": 13.8, "partly_crystallised": false, "strongest_bragg_peak_of_the_cations": 0.335, "barriers_ev": {"electrons": 1.331, "holes": 0.942}, "r2scan_gap_at_one_k_point_ev": 2.201, "largest_force_left_ev_angstrom": 0.067, "structure_from_learned_potential": {"lattice_angstrom": [[9.567, 5.524, 0.0], [-9.567, 5.524, 0.0], [0.0, 0.0, 46.466]], "sites_fractional": [["Ga", 0.0013, 0.5009, 0.6028], ["Ga", 0.1696, 0.8344, 0.6031], ["Ga", 0.0001, 0.0015, 0.603], ["Ga", 0.1685, 0.3348, 0.6034], ["Ga", 0.3378, 0.6652, 0.6061], ["Ga", 0.3316, 0.1651, 0.6034], ["Ga", 0.4989, 0.4996, 0.6029], ["Ga", 0.6683, 0.8366, 0.6049], ["Ga", 0.4979, 0.9994, 0.6042], ["Ga", 0.6654, 0.3317, 0.6026], ["Ga", 0.8314, 0.6649, 0.6018], ["Ga", 0.8329, 0.166, 0.603], ["N", 0.1718, 0.6675, 0.5907], ["N", 0.3332, 0.9996, 0.5895], ["N", 0.167, 0.168, 0.5895], ["N", 0.334, 0.5006, 0.5897], ["N", 0.5, 0.8337, 0.591], ["N", 0.4983, 0.3319, 0.5897], ["N", 0.6658, 0.6687, 0.5902], ["N", 0.8328, 0.0002, 0.5894], ["N", 0.6652, 0.165, 0.59], ["N", 0.8332, 0.4979, 0.589], ["N", 0.0007, 0.833, 0.5903], ["N", 0.0001, 0.3331, 0.5901], ["Ga", 0.1683, 0.667, 0.5483], ["Ga", 0.3336, 0.0, 0.5477], ["Ga", 0.167, 0.1671, 0.5478], ["Ga", 0.3333, 0.5005, 0.548], ["Ga", 0.4999, 0.8331, 0.5487], ["Ga", 0.4995, 0.3329, 0.5478], ["Ga", 0.6661, 0.6674, 0.548], ["Ga", 0.8329, 0.9997, 0.5478], ["Ga", 0.6662, 0.166, 0.5479], ["Ga", 0.8334, 0.4994, 0.5474], ["Ga", 0.0003, 0.8336, 0.5479], ["Ga", 0.0002, 0.3331, 0.5479], ["N", 0.0, 0.5, 0.5342], ["N", 0.1667, 0.8333, 0.5342], ["N", 0.0, 0.0, 0.5342], ["N", 0.1667, 0.3333, 0.5342], ["N", 0.3333, 0.6667, 0.5342], ["N", 0.3333, 0.1667, 0.5342], ["N", 0.5, 0.5, 0.5342], ["N", 0.6667, 0.8333, 0.5342], ["N", 0.5, 0.0, 0.5342], ["N", 0.6667, 0.3333, 0.5342], ["N", 0.8333, 0.6667, 0.5342], ["N", 0.8333, 0.1667, 0.5342], ["Ga", 0.0, 0.5, 0.492], ["Ga", 0.1667, 0.8333, 0.492], ["Ga", 0.0, 0.0, 0.492], ["Ga", 0.1667, 0.3333, 0.492], ["Ga", 0.3333, 0.6667, 0.492], ["Ga", 0.3333, 0.1667, 0.492], ["Ga", 0.5, 0.5, 0.492], ["Ga", 0.6667, 0.8333, 0.492], ["Ga", 0.5, 0.0, 0.492], ["Ga", 0.6667, 0.3333, 0.492], ["Ga", 0.8333, 0.6667, 0.492], ["Ga", 0.8333, 0.1667, 0.492], ["N", 0.1667, 0.6667, 0.4783], ["N", 0.3333, 1.0, 0.4783], ["N", 0.1667, 0.1667, 0.4783], ["N", 0.3333, 0.5, 0.4783], ["N", 0.5, 0.8333, 0.4783], ["N", 0.5, 0.3333, 0.4783], ["N", 0.6667, 0.6667, 0.4783], ["N", 0.8333, 1.0, 0.4783], ["N", 0.6667, 0.1667, 0.4783], ["N", 0.8333, 0.5, 0.4783], ["N", 0.0, 0.8333, 0.4783], ["N", 1.0, 0.3333, 0.4783], ["Ga", 0.1667, 0.6667, 0.4361], ["Ga", 0.3333, 1.0, 0.4361], ["Ga", 0.1667, 0.1667, 0.4361], ["Ga", 0.3333, 0.5, 0.4361], ["Ga", 0.5, 0.8333, 0.4361], ["Ga", 0.5, 0.3333, 0.4361], ["Ga", 0.6667, 0.6667, 0.4361], ["Ga", 0.8333, 1.0, 0.4361], ["Ga", 0.6667, 0.1667, 0.4361], ["Ga", 0.8333, 0.5, 0.4361], ["Ga", 0.0, 0.8333, 0.4361], ["Ga", 1.0, 0.3333, 0.4361], ["N", 0.0, 0.5, 0.4224], ["N", 0.1667, 0.8333, 0.4224], ["N", 0.0, 0.0, 0.4224], ["N", 0.1667, 0.3333, 0.4224], ["N", 0.3333, 0.6667, 0.4224], ["N", 0.3333, 0.1667, 0.4224], ["N", 0.5, 0.5, 0.4224], ["N", 0.6667, 0.8333, 0.4224], ["N", 0.5, 0.0, 0.4224], ["N", 0.6667, 0.3333, 0.4224], ["N", 0.8333, 0.6667, 0.4224], ["N", 0.8333, 0.1667, 0.4224], ["Ga", 0.0, 0.5, 0.3803], ["Ga", 0.1667, 0.8333, 0.3803], ["Ga", 0.0, 0.0, 0.3803], ["Ga", 0.1667, 0.3333, 0.3803], ["Ga", 0.3333, 0.6667, 0.3803], ["Ga", 0.3333, 0.1667, 0.3803], ["Ga", 0.5, 0.5, 0.3803], ["Ga", 0.6667, 0.8333, 0.3803], ["Ga", 0.5, 0.0, 0.3803], ["Ga", 0.6667, 0.3333, 0.3803], ["Ga", 0.8333, 0.6667, 0.3803], ["Ga", 0.8333, 0.1667, 0.3803], ["N", 0.1667, 0.6667, 0.3665], ["N", 0.3333, 1.0, 0.3665], ["N", 0.1667, 0.1667, 0.3665], ["N", 0.3333, 0.5, 0.3665], ["N", 0.5, 0.8333, 0.3665], ["N", 0.5, 0.3333, 0.3665], ["N", 0.6667, 0.6667, 0.3665], ["N", 0.8333, 1.0, 0.3665], ["N", 0.6667, 0.1667, 0.3665], ["N", 0.8333, 0.5, 0.3665], ["N", 0.0, 0.8333, 0.3665], ["N", 1.0, 0.3333, 0.3665], ["H", 0.3333, 1.0, 0.3445], ["H", 0.1667, 0.1667, 0.3445], ["H", 0.3333, 0.5, 0.3445], ["H", 0.5, 0.8333, 0.3445], ["H", 0.6667, 0.6667, 0.3445], ["H", 0.6667, 0.1667, 0.3445], ["H", 0.8333, 0.5, 0.3445], ["H", 0.0, 0.8333, 0.3445], ["H", 1.0, 0.3333, 0.3445], ["Ga", 0.9989, 0.5002, 0.007], ["Ga", 0.1671, 0.8362, 0.9978], ["Ga", 0.9968, 0.9994, 0.9977], ["Ga", 0.1659, 0.3327, 0.9995], ["Ga", 0.3345, 0.6652, 0.0009], ["Ga", 0.3337, 0.1686, 0.9993], ["Ga", 0.5026, 0.4997, 0.0006], ["Ga", 0.6656, 0.8311, 0.9987], ["Ga", 0.496, 0.9985, 0.0007], ["Ga", 0.6642, 0.3315, 0.999], ["Ga", 0.8331, 0.6715, 0.9981], ["Ga", 0.8294, 0.163, 0.9996], ["N", 0.1666, 0.6689, 0.0133], ["N", 0.3306, 0.9996, 0.0138], ["N", 0.164, 0.1657, 0.0128], ["N", 0.3316, 0.4981, 0.0141], ["N", 0.4997, 0.8326, 0.0138], ["N", 0.4998, 0.3319, 0.0142], ["N", 0.6678, 0.6679, 0.014], ["N", 0.8326, 0.9985, 0.0136], ["N", 0.6648, 0.1659, 0.0135], ["N", 0.8318, 0.5019, 0.0129], ["N", 0.0013, 0.8347, 0.0124], ["N", 0.9976, 0.3316, 0.0136], ["Ga", 0.1685, 0.6692, 0.0564], ["Ga", 0.3328, 0.0001, 0.0556], ["Ga", 0.1663, 0.166, 0.0552], ["Ga", 0.3334, 0.4995, 0.0559], ["Ga", 0.5012, 0.8337, 0.0558], ["Ga", 0.4995, 0.3327, 0.0558], ["Ga", 0.6669, 0.6674, 0.0556], ["Ga", 0.8335, 0.9991, 0.0554], ["Ga", 0.6663, 0.1665, 0.0556], ["Ga", 0.8308, 0.5005, 0.0561], ["Ga", 0.0004, 0.8339, 0.0549], ["Ga", 0.9998, 0.3312, 0.0565], ["N", 0.0, 0.5, 0.0697], ["N", 0.1667, 0.8333, 0.0697], ["N", 0.0, 0.0, 0.0697], ["N", 0.1667, 0.3333, 0.0697], ["N", 0.3333, 0.6667, 0.0697], ["N", 0.3333, 0.1667, 0.0697], ["N", 0.5, 0.5, 0.0697], ["N", 0.6667, 0.8333, 0.0697], ["N", 0.5, 0.0, 0.0697], ["N", 0.6667, 0.3333, 0.0697], ["N", 0.8333, 0.6667, 0.0697], ["N", 0.8333, 0.1667, 0.0697], ["Ga", 0.0, 0.5, 0.1118], ["Ga", 0.1667, 0.8333, 0.1118], ["Ga", 0.0, 0.0, 0.1118], ["Ga", 0.1667, 0.3333, 0.1118], ["Ga", 0.3333, 0.6667, 0.1118], ["Ga", 0.3333, 0.1667, 0.1118], ["Ga", 0.5, 0.5, 0.1118], ["Ga", 0.6667, 0.8333, 0.1118], ["Ga", 0.5, 0.0, 0.1118], ["Ga", 0.6667, 0.3333, 0.1118], ["Ga", 0.8333, 0.6667, 0.1118], ["Ga", 0.8333, 0.1667, 0.1118], ["N", 0.1667, 0.6667, 0.1256], ["N", 0.3333, 1.0, 0.1256], ["N", 0.1667, 0.1667, 0.1256], ["N", 0.3333, 0.5, 0.1256], ["N", 0.5, 0.8333, 0.1256], ["N", 0.5, 0.3333, 0.1256], ["N", 0.6667, 0.6667, 0.1256], ["N", 0.8333, 1.0, 0.1256], ["N", 0.6667, 0.1667, 0.1256], ["N", 0.8333, 0.5, 0.1256], ["N", 0.0, 0.8333, 0.1256], ["N", 1.0, 0.3333, 0.1256], ["Ga", 0.1667, 0.6667, 0.1677], ["Ga", 0.3333, 1.0, 0.1677], ["Ga", 0.1667, 0.1667, 0.1677], ["Ga", 0.3333, 0.5, 0.1677], ["Ga", 0.5, 0.8333, 0.1677], ["Ga", 0.5, 0.3333, 0.1677], ["Ga", 0.6667, 0.6667, 0.1677], ["Ga", 0.8333, 1.0, 0.1677], ["Ga", 0.6667, 0.1667, 0.1677], ["Ga", 0.8333, 0.5, 0.1677], ["Ga", 0.0, 0.8333, 0.1677], ["Ga", 1.0, 0.3333, 0.1677], ["N", 0.0, 0.5, 0.1815], ["N", 0.1667, 0.8333, 0.1815], ["N", 0.0, 0.0, 0.1815], ["N", 0.1667, 0.3333, 0.1815], ["N", 0.3333, 0.6667, 0.1815], ["N", 0.3333, 0.1667, 0.1815], ["N", 0.5, 0.5, 0.1815], ["N", 0.6667, 0.8333, 0.1815], ["N", 0.5, 0.0, 0.1815], ["N", 0.6667, 0.3333, 0.1815], ["N", 0.8333, 0.6667, 0.1815], ["N", 0.8333, 0.1667, 0.1815], ["Ga", 0.0, 0.5, 0.2236], ["Ga", 0.1667, 0.8333, 0.2236], ["Ga", 0.0, 0.0, 0.2236], ["Ga", 0.1667, 0.3333, 0.2236], ["Ga", 0.3333, 0.6667, 0.2236], ["Ga", 0.3333, 0.1667, 0.2236], ["Ga", 0.5, 0.5, 0.2236], ["Ga", 0.6667, 0.8333, 0.2236], ["Ga", 0.5, 0.0, 0.2236], ["Ga", 0.6667, 0.3333, 0.2236], ["Ga", 0.8333, 0.6667, 0.2236], ["Ga", 0.8333, 0.1667, 0.2236], ["N", 0.1667, 0.6667, 0.2374], ["N", 0.3333, 1.0, 0.2374], ["N", 0.1667, 0.1667, 0.2374], ["N", 0.3333, 0.5, 0.2374], ["N", 0.5, 0.8333, 0.2374], ["N", 0.5, 0.3333, 0.2374], ["N", 0.6667, 0.6667, 0.2374], ["N", 0.8333, 1.0, 0.2374], ["N", 0.6667, 0.1667, 0.2374], ["N", 0.8333, 0.5, 0.2374], ["N", 0.0, 0.8333, 0.2374], ["N", 1.0, 0.3333, 0.2374], ["H", 0.3333, 1.0, 0.2593], ["H", 0.1667, 0.1667, 0.2593], ["H", 0.3333, 0.5, 0.2593], ["H", 0.5, 0.8333, 0.2593], ["H", 0.6667, 0.6667, 0.2593], ["H", 0.6667, 0.1667, 0.2593], ["H", 0.8333, 0.5, 0.2593], ["H", 0.0, 0.8333, 0.2593], ["H", 1.0, 0.3333, 0.2593], ["Ga", 0.3415, 0.4944, 0.9478], ["Ga", 0.1022, 0.403, 0.7708], ["O", 0.6951, 0.3506, 0.7451], ["O", 0.6689, 0.4848, 0.6964], ["O", 0.5442, 0.3616, 0.9091], ["O", 0.8978, 0.6586, 0.7873], ["O", 0.3327, 0.1969, 0.7993], ["O", 0.5317, 0.9676, 0.8059], ["O", 0.2692, 0.5386, 0.7513], ["O", 0.8244, 0.3458, 0.8446], ["Sc", 0.5049, 0.195, 0.933], ["Sc", 0.1795, 0.0203, 0.9352], ["O", 0.3843, 0.6417, 0.8075], ["Sc", 0.9984, 0.1902, 0.9338], ["O", 0.9581, 0.6758, 0.6933], ["O", 0.3669, 0.7917, 0.7047], ["Sc", 0.4469, 0.9993, 0.8826], ["O", 0.3258, 0.6558, 0.9609], ["O", 0.4004, 0.0542, 0.698], ["O", 0.1213, 0.1374, 0.9095], ["O", 0.9921, 0.1824, 0.6859], ["Ga", 0.002, 0.6696, 0.6567], ["O", 0.9965, 0.9978, 0.9574], ["O", 0.92, 0.1235, 0.8554], ["O", 0.4166, 0.051, 0.7546], ["O", 0.1399, 0.0092, 0.6939], ["O", 0.4788, 0.151, 0.8514], ["Sc", 0.8885, 0.1011, 0.725], ["O", 0.1145, 0.449, 0.8512], ["O", 0.6726, 0.8423, 0.959], ["O", 0.166, 0.3458, 0.9593], ["Ga", 0.6168, 0.5868, 0.7201], ["O", 0.0131, 0.5179, 0.6427], ["O", 0.8906, 0.9894, 0.7591], ["Sc", 0.2813, 0.369, 0.7282], ["O", 0.4852, 0.0097, 0.6442], ["O", 0.8273, 0.6395, 0.6414], ["Ga", 0.346, 0.1931, 0.8398], ["O", 0.0588, 0.5958, 0.7378], ["O", 0.374, 0.3642, 0.8516], ["O", 0.3368, 0.0361, 0.9108], ["O", 0.1412, 0.3145, 0.8021], ["Sc", 0.5224, 0.4935, 0.8836], ["O", 0.8639, 0.5329, 0.9038], ["O", 0.9833, 0.6719, 0.8486], ["O", 0.5107, 0.6343, 0.6956], ["O", 0.6815, 0.866, 0.6444], ["Sc", 0.486, 0.2701, 0.7683], ["O", 0.8297, 0.1527, 0.9603], ["O", 0.693, 0.6501, 0.9068], ["Ga", 0.8446, 0.0101, 0.663], ["O", 0.9533, 0.412, 0.7847], ["O", 0.3191, 0.3364, 0.6889], ["O", 0.6392, 0.2966, 0.7984], ["Sc", 0.9643, 0.286, 0.8289], ["O", 0.7899, 0.702, 0.7374], ["Sc", 0.471, 0.8139, 0.8382], ["Sc", 0.5185, 0.7989, 0.6742], ["O", 0.282, 0.1939, 0.7449], ["Sc", 0.1451, 0.8442, 0.8331], ["Ga", 0.7694, 0.2778, 0.7725], ["Ga", 0.2253, 0.6275, 0.7199], ["O", 0.1769, 0.0315, 0.8498], ["O", 0.376, 0.6576, 0.6452], ["Ga", 0.3898, 0.9075, 0.7801], ["O", 0.6769, 0.7782, 0.7875], ["O", 0.8411, 0.3414, 0.6905], ["O", 0.7049, 0.557, 0.8526], ["Ga", 0.2612, 0.0347, 0.7255], ["Sc", 0.7053, 0.9762, 0.7798], ["O", 0.4861, 0.4808, 0.7496], ["Sc", 0.0265, 0.0361, 0.8749], ["Sc", 0.5136, 0.9818, 0.7235], ["O", 0.4946, 0.8424, 0.7573], ["O", 0.3341, 0.1589, 0.9598], ["O", 0.826, 0.6793, 0.9588], ["Sc", 0.7141, 0.5052, 0.9334], ["O", 0.4371, 0.8325, 0.9111], ["O", 0.9939, 0.0217, 0.6419], ["Sc", 0.0175, 0.3642, 0.6696], ["Ga", 0.3211, 0.9958, 0.6615], ["O", 0.5051, 0.4942, 0.6428], ["O", 0.8358, 0.9247, 0.6985], ["Sc", 0.6415, 0.1643, 0.8304], ["Ga", 0.3519, 0.493, 0.6662], ["Sc", 0.1622, 0.1649, 0.6677], ["O", 0.9502, 0.8492, 0.8941], ["O", 0.3726, 0.5106, 0.9095], ["Ga", 0.7866, 0.1165, 0.8844], ["O", 0.1795, 0.3506, 0.6433], ["O", 0.4852, 0.9841, 0.9606], ["Ga", 0.85, 0.6635, 0.8806], ["O", 0.1682, 0.8293, 0.6441], ["O", 0.794, 0.1554, 0.8019], ["Sc", 0.1305, 0.1264, 0.7818], ["O", 0.4302, 0.6441, 0.8621], ["O", 0.6624, 0.3358, 0.9597], ["O", 0.3201, 0.8464, 0.851], ["O", 0.075, 0.2631, 0.7443], ["Sc", 0.2903, 0.4764, 0.8357], ["O", 0.2099, 0.7993, 0.792], ["O", 0.827, 0.1706, 0.6434], ["O", 0.6267, 0.1211, 0.9085], ["Sc", 0.8381, 0.4835, 0.7171], ["Ga", 0.8574, 0.8088, 0.778], ["Sc", 0.8131, 0.8257, 0.9322], ["Ga", 0.6578, 0.4887, 0.6576], ["Sc", 0.6585, 0.0005, 0.9391], ["O", 0.0258, 0.9376, 0.7988], ["Sc", 0.4756, 0.6548, 0.7718], ["O", 0.6407, 0.0101, 0.6905], ["O", 0.1026, 0.8772, 0.7427], ["Sc", 0.8182, 0.5172, 0.8257], ["Sc", 0.9529, 0.8394, 0.7111], ["Sc", 0.6758, 0.1807, 0.6667], ["O", 0.8104, 0.0002, 0.9114], ["Ga", 0.3402, 0.6488, 0.8958], ["O", 0.655, 0.3299, 0.6427], ["O", 0.1674, 0.6104, 0.9054], ["O", 0.1919, 0.4892, 0.6933], ["O", 0.2998, 0.1325, 0.6424], ["Ga", 0.0611, 0.7196, 0.7659], ["O", 0.1847, 0.8407, 0.9575], ["O", 0.7264, 0.112, 0.7464], ["O", 0.6242, 0.0044, 0.8591], ["Ga", 0.3268, 0.8135, 0.9434], ["O", 0.9341, 0.2808, 0.903], ["O", 0.4969, 0.4992, 0.9618], ["Sc", 0.9977, 0.4731, 0.8864]]}, "structure_after_r2scan": {"lattice_angstrom": [[9.567, 5.524, 0.0], [-9.567, 5.524, 0.0], [0.0, 0.0, 46.466]], "sites_fractional": [["Ga", 0.002, 0.5033, 0.6036], ["Ga", 0.1705, 0.8364, 0.6036], ["Ga", 0.0015, 0.0041, 0.6027], ["Ga", 0.1693, 0.3373, 0.604], ["Ga", 0.3388, 0.667, 0.6065], ["Ga", 0.3327, 0.1669, 0.604], ["Ga", 0.4999, 0.5011, 0.603], ["Ga", 0.6686, 0.8389, 0.6048], ["Ga", 0.4991, 0.0008, 0.605], ["Ga", 0.6663, 0.3336, 0.6032], ["Ga", 0.8322, 0.6672, 0.6021], ["Ga", 0.8337, 0.1684, 0.6033], ["N", 0.1724, 0.6693, 0.591], ["N", 0.3346, 0.0015, 0.59], ["N", 0.1691, 0.171, 0.5897], ["N", 0.3351, 0.5027, 0.5899], ["N", 0.5, 0.8353, 0.591], ["N", 0.4996, 0.3334, 0.59], ["N", 0.6669, 0.6708, 0.5903], ["N", 0.8338, 0.0028, 0.5894], ["N", 0.6657, 0.1666, 0.5904], ["N", 0.834, 0.5, 0.5894], ["N", 0.0018, 0.8349, 0.5904], ["N", 0.0011, 0.3359, 0.5905], ["Ga", 0.1684, 0.6671, 0.5486], ["Ga", 0.3339, 0.0003, 0.5481], ["Ga", 0.1674, 0.1678, 0.548], ["Ga", 0.3334, 0.5008, 0.5481], ["Ga", 0.4996, 0.8334, 0.5488], ["Ga", 0.4996, 0.3331, 0.548], ["Ga", 0.6665, 0.6677, 0.5481], ["Ga", 0.8329, 0.0001, 0.5478], ["Ga", 0.6661, 0.1662, 0.5482], ["Ga", 0.8335, 0.4996, 0.5477], ["Ga", 0.0006, 0.8338, 0.548], ["Ga", 0.0003, 0.3336, 0.5482], ["N", 0.0, 0.5, 0.5342], ["N", 0.1667, 0.8333, 0.5342], ["N", 0.0, 0.0, 0.5342], ["N", 0.1667, 0.3333, 0.5342], ["N", 0.3333, 0.6667, 0.5342], ["N", 0.3333, 0.1667, 0.5342], ["N", 0.5, 0.5, 0.5342], ["N", 0.6667, 0.8333, 0.5342], ["N", 0.5, 0.0, 0.5342], ["N", 0.6667, 0.3333, 0.5342], ["N", 0.8333, 0.6667, 0.5342], ["N", 0.8333, 0.1667, 0.5342], ["Ga", 0.0, 0.5, 0.492], ["Ga", 0.1667, 0.8333, 0.492], ["Ga", 0.0, 0.0, 0.492], ["Ga", 0.1667, 0.3333, 0.492], ["Ga", 0.3333, 0.6667, 0.492], ["Ga", 0.3333, 0.1667, 0.492], ["Ga", 0.5, 0.5, 0.492], ["Ga", 0.6667, 0.8333, 0.492], ["Ga", 0.5, 0.0, 0.492], ["Ga", 0.6667, 0.3333, 0.492], ["Ga", 0.8333, 0.6667, 0.492], ["Ga", 0.8333, 0.1667, 0.492], ["N", 0.1667, 0.6667, 0.4783], ["N", 0.3333, 1.0, 0.4783], ["N", 0.1667, 0.1667, 0.4783], ["N", 0.3333, 0.5, 0.4783], ["N", 0.5, 0.8333, 0.4783], ["N", 0.5, 0.3333, 0.4783], ["N", 0.6667, 0.6667, 0.4783], ["N", 0.8333, 1.0, 0.4783], ["N", 0.6667, 0.1667, 0.4783], ["N", 0.8333, 0.5, 0.4783], ["N", 0.0, 0.8333, 0.4783], ["N", 1.0, 0.3333, 0.4783], ["Ga", 0.1667, 0.6667, 0.4361], ["Ga", 0.3333, 1.0, 0.4361], ["Ga", 0.1667, 0.1667, 0.4361], ["Ga", 0.3333, 0.5, 0.4361], ["Ga", 0.5, 0.8333, 0.4361], ["Ga", 0.5, 0.3333, 0.4361], ["Ga", 0.6667, 0.6667, 0.4361], ["Ga", 0.8333, 1.0, 0.4361], ["Ga", 0.6667, 0.1667, 0.4361], ["Ga", 0.8333, 0.5, 0.4361], ["Ga", 0.0, 0.8333, 0.4361], ["Ga", 1.0, 0.3333, 0.4361], ["N", 0.0, 0.5, 0.4224], ["N", 0.1667, 0.8333, 0.4224], ["N", 0.0, 0.0, 0.4224], ["N", 0.1667, 0.3333, 0.4224], ["N", 0.3333, 0.6667, 0.4224], ["N", 0.3333, 0.1667, 0.4224], ["N", 0.5, 0.5, 0.4224], ["N", 0.6667, 0.8333, 0.4224], ["N", 0.5, 0.0, 0.4224], ["N", 0.6667, 0.3333, 0.4224], ["N", 0.8333, 0.6667, 0.4224], ["N", 0.8333, 0.1667, 0.4224], ["Ga", 0.0, 0.5, 0.3803], ["Ga", 0.1667, 0.8333, 0.3803], ["Ga", 0.0, 0.0, 0.3803], ["Ga", 0.1667, 0.3333, 0.3803], ["Ga", 0.3333, 0.6667, 0.3803], ["Ga", 0.3333, 0.1667, 0.3803], ["Ga", 0.5, 0.5, 0.3803], ["Ga", 0.6667, 0.8333, 0.3803], ["Ga", 0.5, 0.0, 0.3803], ["Ga", 0.6667, 0.3333, 0.3803], ["Ga", 0.8333, 0.6667, 0.3803], ["Ga", 0.8333, 0.1667, 0.3803], ["N", 0.1667, 0.6667, 0.3665], ["N", 0.3333, 1.0, 0.3665], ["N", 0.1667, 0.1667, 0.3665], ["N", 0.3333, 0.5, 0.3665], ["N", 0.5, 0.8333, 0.3665], ["N", 0.5, 0.3333, 0.3665], ["N", 0.6667, 0.6667, 0.3665], ["N", 0.8333, 1.0, 0.3665], ["N", 0.6667, 0.1667, 0.3665], ["N", 0.8333, 0.5, 0.3665], ["N", 0.0, 0.8333, 0.3665], ["N", 1.0, 0.3333, 0.3665], ["H", 0.3333, 1.0, 0.3445], ["H", 0.1667, 0.1667, 0.3445], ["H", 0.3333, 0.5, 0.3445], ["H", 0.5, 0.8333, 0.3445], ["H", 0.6667, 0.6667, 0.3445], ["H", 0.6667, 0.1667, 0.3445], ["H", 0.8333, 0.5, 0.3445], ["H", 0.0, 0.8333, 0.3445], ["H", 1.0, 0.3333, 0.3445], ["Ga", 0.9985, 0.4984, 0.0068], ["Ga", 0.168, 0.8335, 0.9977], ["Ga", 0.9963, 0.9968, 0.9977], ["Ga", 0.1648, 0.3302, 0.9996], ["Ga", 0.3336, 0.6634, 0.0005], ["Ga", 0.3322, 0.1657, 0.9994], ["Ga", 0.5015, 0.4975, 0.0006], ["Ga", 0.6652, 0.8296, 0.9989], ["Ga", 0.4983, 0.0014, 0.0004], ["Ga", 0.664, 0.3295, 0.9997], ["Ga", 0.8324, 0.6695, 0.9984], ["Ga", 0.8285, 0.1608, 0.9994], ["N", 0.1666, 0.667, 0.0134], ["N", 0.3301, 0.9975, 0.0138], ["N", 0.1632, 0.1635, 0.013], ["N", 0.331, 0.4964, 0.0141], ["N", 0.4987, 0.832, 0.0133], ["N", 0.4987, 0.3297, 0.0143], ["N", 0.6667, 0.6658, 0.0141], ["N", 0.8324, 0.9964, 0.0137], ["N", 0.6674, 0.1666, 0.0144], ["N", 0.8319, 0.5009, 0.0132], ["N", 0.0019, 0.8328, 0.0124], ["N", 0.9975, 0.3302, 0.0135], ["Ga", 0.1686, 0.6692, 0.0562], ["Ga", 0.3329, 0.9999, 0.0555], ["Ga", 0.166, 0.1655, 0.0551], ["Ga", 0.3333, 0.4993, 0.0557], ["Ga", 0.5009, 0.8338, 0.0554], ["Ga", 0.4993, 0.3325, 0.0557], ["Ga", 0.6667, 0.6671, 0.0556], ["Ga", 0.8335, 0.9989, 0.0553], ["Ga", 0.6669, 0.1667, 0.0558], ["Ga", 0.8309, 0.5004, 0.0561], ["Ga", 0.0006, 0.8338, 0.0547], ["Ga", 0.9996, 0.3308, 0.0563], ["N", 0.0, 0.5, 0.0697], ["N", 0.1667, 0.8333, 0.0697], ["N", 0.0, 0.0, 0.0697], ["N", 0.1667, 0.3333, 0.0697], ["N", 0.3333, 0.6667, 0.0697], ["N", 0.3333, 0.1667, 0.0697], ["N", 0.5, 0.5, 0.0697], ["N", 0.6667, 0.8333, 0.0697], ["N", 0.5, 0.0, 0.0697], ["N", 0.6667, 0.3333, 0.0697], ["N", 0.8333, 0.6667, 0.0697], ["N", 0.8333, 0.1667, 0.0697], ["Ga", 0.0, 0.5, 0.1118], ["Ga", 0.1667, 0.8333, 0.1118], ["Ga", 0.0, 0.0, 0.1118], ["Ga", 0.1667, 0.3333, 0.1118], ["Ga", 0.3333, 0.6667, 0.1118], ["Ga", 0.3333, 0.1667, 0.1118], ["Ga", 0.5, 0.5, 0.1118], ["Ga", 0.6667, 0.8333, 0.1118], ["Ga", 0.5, 0.0, 0.1118], ["Ga", 0.6667, 0.3333, 0.1118], ["Ga", 0.8333, 0.6667, 0.1118], ["Ga", 0.8333, 0.1667, 0.1118], ["N", 0.1667, 0.6667, 0.1256], ["N", 0.3333, 1.0, 0.1256], ["N", 0.1667, 0.1667, 0.1256], ["N", 0.3333, 0.5, 0.1256], ["N", 0.5, 0.8333, 0.1256], ["N", 0.5, 0.3333, 0.1256], ["N", 0.6667, 0.6667, 0.1256], ["N", 0.8333, 1.0, 0.1256], ["N", 0.6667, 0.1667, 0.1256], ["N", 0.8333, 0.5, 0.1256], ["N", 0.0, 0.8333, 0.1256], ["N", 1.0, 0.3333, 0.1256], ["Ga", 0.1667, 0.6667, 0.1677], ["Ga", 0.3333, 1.0, 0.1677], ["Ga", 0.1667, 0.1667, 0.1677], ["Ga", 0.3333, 0.5, 0.1677], ["Ga", 0.5, 0.8333, 0.1677], ["Ga", 0.5, 0.3333, 0.1677], ["Ga", 0.6667, 0.6667, 0.1677], ["Ga", 0.8333, 1.0, 0.1677], ["Ga", 0.6667, 0.1667, 0.1677], ["Ga", 0.8333, 0.5, 0.1677], ["Ga", 0.0, 0.8333, 0.1677], ["Ga", 1.0, 0.3333, 0.1677], ["N", 0.0, 0.5, 0.1815], ["N", 0.1667, 0.8333, 0.1815], ["N", 0.0, 0.0, 0.1815], ["N", 0.1667, 0.3333, 0.1815], ["N", 0.3333, 0.6667, 0.1815], ["N", 0.3333, 0.1667, 0.1815], ["N", 0.5, 0.5, 0.1815], ["N", 0.6667, 0.8333, 0.1815], ["N", 0.5, 0.0, 0.1815], ["N", 0.6667, 0.3333, 0.1815], ["N", 0.8333, 0.6667, 0.1815], ["N", 0.8333, 0.1667, 0.1815], ["Ga", 0.0, 0.5, 0.2236], ["Ga", 0.1667, 0.8333, 0.2236], ["Ga", 0.0, 0.0, 0.2236], ["Ga", 0.1667, 0.3333, 0.2236], ["Ga", 0.3333, 0.6667, 0.2236], ["Ga", 0.3333, 0.1667, 0.2236], ["Ga", 0.5, 0.5, 0.2236], ["Ga", 0.6667, 0.8333, 0.2236], ["Ga", 0.5, 0.0, 0.2236], ["Ga", 0.6667, 0.3333, 0.2236], ["Ga", 0.8333, 0.6667, 0.2236], ["Ga", 0.8333, 0.1667, 0.2236], ["N", 0.1667, 0.6667, 0.2374], ["N", 0.3333, 1.0, 0.2374], ["N", 0.1667, 0.1667, 0.2374], ["N", 0.3333, 0.5, 0.2374], ["N", 0.5, 0.8333, 0.2374], ["N", 0.5, 0.3333, 0.2374], ["N", 0.6667, 0.6667, 0.2374], ["N", 0.8333, 1.0, 0.2374], ["N", 0.6667, 0.1667, 0.2374], ["N", 0.8333, 0.5, 0.2374], ["N", 0.0, 0.8333, 0.2374], ["N", 1.0, 0.3333, 0.2374], ["H", 0.3333, 1.0, 0.2593], ["H", 0.1667, 0.1667, 0.2593], ["H", 0.3333, 0.5, 0.2593], ["H", 0.5, 0.8333, 0.2593], ["H", 0.6667, 0.6667, 0.2593], ["H", 0.6667, 0.1667, 0.2593], ["H", 0.8333, 0.5, 0.2593], ["H", 0.0, 0.8333, 0.2593], ["H", 1.0, 0.3333, 0.2593], ["Ga", 0.3352, 0.4821, 0.9474], ["Ga", 0.0971, 0.405, 0.7713], ["O", 0.6954, 0.3641, 0.7467], ["O", 0.6704, 0.4894, 0.6966], ["O", 0.5412, 0.355, 0.91], ["O", 0.901, 0.6766, 0.7899], ["O", 0.3369, 0.2054, 0.7999], ["O", 0.527, 0.9711, 0.8073], ["O", 0.2632, 0.5412, 0.7524], ["O", 0.8284, 0.3459, 0.8467], ["Sc", 0.503, 0.1832, 0.9353], ["Sc", 0.1768, 0.0151, 0.9345], ["O", 0.3825, 0.642, 0.8084], ["Sc", 0.9922, 0.182, 0.9335], ["O", 0.9621, 0.6841, 0.6941], ["O", 0.3688, 0.7957, 0.7055], ["Sc", 0.4496, 0.9949, 0.8839], ["O", 0.3099, 0.6371, 0.9609], ["O", 0.3967, 0.056, 0.6988], ["O", 0.1161, 0.1285, 0.9089], ["O", 0.9934, 0.1868, 0.6862], ["Ga", 0.0032, 0.675, 0.6574], ["O", 0.9941, 0.9903, 0.9575], ["O", 0.9233, 0.1235, 0.8564], ["O", 0.4155, 0.0585, 0.7557], ["O", 0.1367, 0.0193, 0.6955], ["O", 0.4738, 0.1425, 0.852], ["Sc", 0.8663, 0.098, 0.7226], ["O", 0.1171, 0.4495, 0.8531], ["O", 0.6693, 0.8366, 0.9594], ["O", 0.1611, 0.3342, 0.9594], ["Ga", 0.616, 0.5912, 0.7198], ["O", 0.0125, 0.5217, 0.6436], ["O", 0.8457, 0.9685, 0.7529], ["Sc", 0.276, 0.3756, 0.7282], ["O", 0.4884, 0.0092, 0.6453], ["O", 0.8289, 0.6444, 0.6419], ["Ga", 0.3424, 0.1857, 0.8401], ["O", 0.0594, 0.6081, 0.7396], ["O", 0.3673, 0.3552, 0.8526], ["O", 0.3345, 0.0301, 0.9108], ["O", 0.144, 0.3251, 0.8033], ["Sc", 0.519, 0.4824, 0.884], ["O", 0.8635, 0.5297, 0.9051], ["O", 0.9868, 0.6561, 0.8512], ["O", 0.5125, 0.6401, 0.6948], ["O", 0.6805, 0.874, 0.6439], ["Sc", 0.4883, 0.2783, 0.7685], ["O", 0.8282, 0.1452, 0.9605], ["O", 0.6894, 0.6443, 0.9069], ["Ga", 0.8481, 0.0148, 0.6615], ["O", 0.9502, 0.4158, 0.7859], ["O", 0.3197, 0.3435, 0.6893], ["O", 0.6435, 0.3046, 0.8001], ["Sc", 0.9642, 0.284, 0.83], ["O", 0.7897, 0.7008, 0.7379], ["Sc", 0.4833, 0.8129, 0.8378], ["Sc", 0.5205, 0.8079, 0.6743], ["O", 0.2898, 0.2069, 0.745], ["Sc", 0.1572, 0.8281, 0.8378], ["Ga", 0.7673, 0.2831, 0.7733], ["Ga", 0.2233, 0.6348, 0.7212], ["O", 0.1749, 0.017, 0.8491], ["O", 0.3769, 0.6619, 0.6458], ["Ga", 0.3875, 0.9156, 0.7813], ["O", 0.6677, 0.7809, 0.7896], ["O", 0.8446, 0.3454, 0.6924], ["O", 0.7066, 0.5517, 0.8531], ["Ga", 0.2597, 0.0432, 0.7261], ["Sc", 0.7009, 0.9806, 0.7795], ["O", 0.4841, 0.491, 0.7492], ["Sc", 0.0241, 0.0276, 0.8742], ["Sc", 0.5104, 0.9878, 0.7246], ["O", 0.4877, 0.8471, 0.7583], ["O", 0.3281, 0.1515, 0.9601], ["O", 0.821, 0.6749, 0.9593], ["Sc", 0.7069, 0.499, 0.9341], ["O", 0.4304, 0.8249, 0.9134], ["O", 0.9992, 0.0292, 0.6414], ["Sc", 0.0226, 0.3709, 0.6707], ["Ga", 0.3258, 0.9999, 0.6618], ["O", 0.5074, 0.4963, 0.6429], ["O", 0.8318, 0.9231, 0.6958], ["Sc", 0.6412, 0.1647, 0.8313], ["Ga", 0.3595, 0.5003, 0.6663], ["Sc", 0.1644, 0.1708, 0.668], ["O", 0.95, 0.8424, 0.8944], ["O", 0.3654, 0.5023, 0.9091], ["Ga", 0.7868, 0.1136, 0.885], ["O", 0.1816, 0.3568, 0.6438], ["O", 0.5081, 0.0197, 0.9616], ["Ga", 0.8465, 0.6571, 0.8814], ["O", 0.1696, 0.8343, 0.6447], ["O", 0.7933, 0.1576, 0.8029], ["Sc", 0.1403, 0.1465, 0.7815], ["O", 0.4385, 0.6427, 0.8622], ["O", 0.6609, 0.3358, 0.9607], ["O", 0.3264, 0.8321, 0.854], ["O", 0.0706, 0.2583, 0.7467], ["Sc", 0.2895, 0.4738, 0.8361], ["O", 0.2085, 0.8091, 0.7944], ["O", 0.829, 0.1748, 0.6438], ["O", 0.627, 0.1157, 0.9084], ["Sc", 0.8394, 0.493, 0.7183], ["Ga", 0.8462, 0.8147, 0.7771], ["Sc", 0.8101, 0.8213, 0.9326], ["Ga", 0.6609, 0.4932, 0.6579], ["Sc", 0.6466, 0.9903, 0.9396], ["O", 0.0007, 0.9677, 0.7953], ["Sc", 0.4711, 0.6586, 0.7721], ["O", 0.6485, 0.0204, 0.6929], ["O", 0.102, 0.8887, 0.7441], ["Sc", 0.8197, 0.5152, 0.8256], ["Sc", 0.9506, 0.8474, 0.7114], ["Sc", 0.6838, 0.1891, 0.6678], ["O", 0.8089, 0.9964, 0.9119], ["Ga", 0.3466, 0.6475, 0.8948], ["O", 0.6592, 0.3341, 0.6434], ["O", 0.1721, 0.6176, 0.9072], ["O", 0.1901, 0.4921, 0.6957], ["O", 0.3048, 0.1374, 0.6432], ["Ga", 0.0601, 0.7331, 0.7675], ["O", 0.1788, 0.8295, 0.9572], ["O", 0.7162, 0.1222, 0.7476], ["O", 0.6282, 0.0028, 0.8594], ["Ga", 0.2662, 0.751, 0.9373], ["O", 0.9325, 0.2813, 0.9032], ["O", 0.4927, 0.4935, 0.9618], ["Sc", 0.9893, 0.4688, 0.8857]]}, "definitions": "The barrier for holes is the channel's valence edge less the insulator's, and that for electrons is the insulator's conduction edge less the channel's. By our own rule, the glass's valence edge passes over one filled level for every 20 anions, which in oxides usually puts it 0.2 to 0.7 eV under the highest, and with nitrogen can put it further. Its conduction edge passes over up to as many empty levels that are spread over fewer than ten atoms.", "run_times": ["r²SCAN and HSE06 on the channel's crystal (4 atoms): 11 s on 16 vCPUs (Intel Xeon).", "melt, quench and vibrations of the glass with PET-MAD, 6 runs (115 atoms): 1,354 to 2,599 s each on 4 vCPUs (AMD EPYC, Intel Xeon).", "r²SCAN relaxation of the glass in the DFT code, 6 runs (115 atoms): 100 to 635 s each on 16 vCPUs (AMD EPYC, Intel Xeon).", "levels of the glass in the DFT code, once with HSE06 and twice with dielectric-dependent PBE0, 6 runs (115 atoms): 388 to 642 s each on 16 vCPUs (AMD EPYC).", "melt and quench of the insulator on the channel with PET-MAD, 10 runs (297 atoms): 1,052 to 3,020 s each on 16 vCPUs (AMD EPYC, Intel Xeon).", "r²SCAN relaxation of the stack in the DFT code, 10 runs (387 atoms): 368 to 749 s each on 16 vCPUs (AMD EPYC, Intel Xeon)."]}